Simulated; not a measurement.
{"formula": "YMoFe11", "space_group": "Imm2", "property": "electric field gradients and quadrupole couplings", "method": {"name": "r²SCAN", "program": "dft", "known_error": "In our tests on 74 crystals, none a known magnet or with a U, 83 quadrupole couplings lay typically 10% from the measured ones, but small ones can be far off, and in four salts with nearly degenerate d orbitals Fe's Mössbauer splittings were mostly 1.6 to 3 times too large."}, "notes": ["The gradients are for atoms at rest. Vzz is the tensor's principal value of largest size. A coupling is the size of eQVzz/h, for the isotope's tabulated quadrupole moment Q (Stone, IAEA, INDC(NDS)-0833, 2021). A site's number counts its element's sites in the structure's order.", "The gradients are those of the magnetic state, whose order, uneven filling of the orbitals or slight distortion can give a site a gradient or an asymmetry that the structure's symmetry forbids. Where it makes a site's atoms differ, the largest is given. An NQR line leaves out the hyperfine field of that order, which would split it.", "The remaining notes are on the crystal's structure and ground state.", "r²SCAN puts the magnetic metals Cr, Fe and Co too low in energy beside many of their compounds, so one that has been made can seem unstable, most of all where that element is among its competing phases.", "r²SCAN can give a metal moments that are too large, or that the real one lacks, and can choose the wrong order."], "caution": "Some of these results are doubtful; see the notes after them.", "structure": {"cell": {"a": 4.806, "b": 8.468, "c": 8.549}, "sites": [["Y", "2a", 0, 0, 0], ["Mo", "2a", 0, 0, 0.3712], ["Fe", "2a", 0, 0, 0.6486], ["Fe", "2b", 0, 0.5, 0.2748], ["Fe", "2b", 0, 0.5, 0.7366], ["Fe", "4d", 0, 0.2889, 0.5094], ["Fe", "4d", 0, 0.3559, 0.0093], ["Fe", "8e", 0.2485, 0.2485, 0.7562]], "relaxed_in": "r²SCAN", "starting_structure": "a calculated one from the Materials Project"}, "values": {"sites": {"Y": {"Vzz_1e21_V_per_m2": 1.35, "asymmetry": 0.24}, "Mo": {"Vzz_1e21_V_per_m2": 6.52, "asymmetry": 0.91, "Vzz_axis": "along c (towards a neighbouring Fe)", "isotope": "95Mo", "quadrupole_coupling_size_MHz": 3.47, "highest_NQR_line_MHz": 0.931}, "Fe1": {"Vzz_1e21_V_per_m2": -2.27, "asymmetry": 0.93}, "Fe2": {"Vzz_1e21_V_per_m2": -4.38, "asymmetry": 0.73}, "Fe3": {"Vzz_1e21_V_per_m2": -5.3, "asymmetry": 0.4}, "Fe4": {"Vzz_1e21_V_per_m2": -6.04, "asymmetry": 0.84}, "Fe5": {"Vzz_1e21_V_per_m2": 1.96, "asymmetry": 0.65}, "Fe6": {"Vzz_1e21_V_per_m2": -3.84, "asymmetry": 0.78}}}, "ground_state": {"method": "r²SCAN", "program": "dft", "energy_above_hull_meV_per_atom": 55, "magnetic_order": "ferrimagnetic"}, "notes_on_the_results": {"notes": ["By Löwdin's projections, Mo's d orbitals hold 5.43 electrons, and dxy + dx²−y² − (dxz + dyz)/2 − dz² is −0.02, with z along the axis of Vzz. These counts move charge from anions to cations, so they compare only between sites with like neighbours, and to about 0.03 electron. A positive imbalance makes Vzz more positive, but uneven p orbitals, which aren't counted, often outweigh it.", "At Y, Fe1, Fe2, Fe3, Fe4, Fe5 and Fe6, a coarser mesh of k-points may change the gradient by up to a quarter, or by 0.04 × 10²¹ V/m² where it is small.", "Where the asymmetry is near 1, Vzz's sign and axis say little."]}, "run_times": {"this_property": ["r²SCAN single point with electric field gradients, 2 runs (13 atoms, spin-polarised): 1.9 min (500 k-points) and 3.1 min (1,215 k-points) on 16 vCPUs.", "r²SCAN single point (13 atoms, 500 k-points, spin-polarised): 1.9 min on 16 vCPUs (AMD EPYC).", "Together these used 1.9 vCPU-hours."]}}